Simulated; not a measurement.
{"formula": "Ti(IO3)4", "space_group": "P-1", "property": "band gap", "method": {"name": "HSE06, without phonons or spin–orbit coupling, but for the values that name the coupling", "program": "dft", "known_error": "In our tests on 25 oxides of early transition metals to which it gave 2 to 4 eV, HSE06 missed the measured gap, mostly an edge of absorption, by 0.4 eV on average, and was usually too wide."}, "notes": ["HSE06's band edges were sought on its k-mesh, at points where the ground state's bands lie at or near their edges, and where its own levels pointed to a narrower gap. So a place that symmetry doesn't fix is usually taken from those bands, and is only rough.", "The change that spin–orbit coupling makes to the gap is from HSE06 made self-consistent with it.", "Coordinates of k are in the reciprocal axes of the conventional cell."], "values": {"band_gap_eV": 3.79, "gap_type": "indirect", "valence_top_at": "near k = (0.25, 0.27, 0.56)", "conduction_bottom_at": "zone-boundary point k = (0, 0.5, −0.5)", "least_direct_gap_eV": 3.86, "least_direct_gap_at": "zone-boundary point k = (0, 0.5, −0.5)", "band_gap_with_spin_orbit_eV": 3.75, "least_direct_gap_with_spin_orbit_eV": 3.83}, "structure": {"cell": {"a": 5.38, "b": 6.813, "c": 7.521, "alpha": 89.91, "beta": 75.39, "gamma": 77.88}, "sites": [["Ti", "1a", 0, 0, 0], ["I", "2i", 0.0761, 0.3149, 0.3216], ["I", "2i", 0.4818, 0.2611, 0.7768], ["O", "2i", 0.0621, 0.738, 0.872], ["O", "2i", 0.1551, 0.4423, 0.6124], ["O", "2i", 0.262, 0.9036, 0.1304], ["O", "2i", 0.2751, 0.0743, 0.7991], ["O", "2i", 0.3389, 0.8005, 0.4557], ["O", "2i", 0.3483, 0.4045, 0.1828]], "relaxed_in": "r²SCAN", "starting_structure": "a calculated one from the Open Quantum Materials Database"}, "ground_state": {"method": "r²SCAN", "program": "dft", "energy_above_hull_meV_per_atom": 0, "band_gap_eV": 2.81, "band_gap_with_spin_orbit_eV": 2.78, "magnetic_order": "none"}, "run_times": {"this_property": ["HSE06 single point with band energies, 2 runs (17 atoms): 15 s (18 k-points, bands at 2 k-points) and 34 s (45 k-points, bands at 11 k-points) on 16 vCPUs (AMD EPYC).", "HSE06+SOC single point with band energies (17 atoms, 18 k-points, bands at 2 k-points): 2.5 min on 16 vCPUs (AMD EPYC).", "Together these used 54 vCPU-minutes."]}}